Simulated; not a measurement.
{"formula": "CdSiAs2", "space_group": "I-42d", "property": "relaxed structure and ground state", "method": {"name": "RPBE", "program": "dft", "in_general": "The crystal is relaxed with density functional theory in a plane-wave PAW code, using RPBE, a GGA functional, with spin. DFT starts from a learned potential's guess (PET-MAD or PET-OMat) where that lies near the starting structure, and from the starting structure too where the guess goes far. A few collinear magnetic orders are tried wherever a moment survives, and the relaxation keeps the starting symmetry unless such an order lowers it. All this is at 0 K, for perfectly ordered crystals, without zero-point energy, spin–orbit coupling, a Hubbard U or long-range dispersion forces."}, "structure": {"cell": {"a": 6.04, "c": 11.172}, "sites": [["Cd", "4a", 0, 0, 0], ["Si", "4b", 0, 0, 0.5], ["As", "8d", 0.2911, 0.25, 0.125]], "relaxed_in": "RPBE", "starting_structure": "a calculated one from the Materials Project", "before_relaxation": {"space_group": "I-42d", "cell": {"a": 5.915, "c": 10.983}, "sites": [["Cd", "4a", 0, 0, 0], ["Si", "4b", 0, 0, 0.5], ["As", "8d", 0.2907, 0.25, 0.125]]}}, "values": {"volume_Å3_per_atom": 25.48, "density_g_per_cm3": 4.73, "formation_energy_eV_per_atom": -0.106, "band_gap_eV": 0.32, "least_direct_gap_eV": 0.32, "magnetic_order": "none"}, "notes_on_the_results": {"notes": ["Relaxed CdSiAs₂: space group I-42d, 8 atoms in the primitive cell, 25.48 Å³ per atom, 4.73 g/cm³", "Neighbours: Cd has 4 As at 2.71 Å [CdAs₄ tetrahedron, angles 105 to 118°]. Si has 4 As at 2.41 Å [SiAs₄ tetrahedron]. As has 2 Si at 2.41 Å (117° apart) and 2 Cd at 2.71 Å.", "Formation energy: −0.106 eV per atom, from hcp Cd (space group P6_3/mmc), Si (space group Fd-3m) and grey As (space group R-3m).", "Magnetism: no moments survive from a start with parallel spins.", "Band gap (RPBE): 0.32 eV, direct, at Γ."]}, "run_times": {"this_calculation": ["RPBE single point, 5 runs (8 atoms): from 6 s (75 k-points, light settings) to 18 s (75 k-points, spin-polarised) on 4 vCPUs, summing to 56 s.", "RPBE relaxation (8 atoms, 5×5×5 k-mesh, 5 steps): 17 s on 4 vCPUs (Intel Xeon).", "RPBE single point with band energies, 3 runs (8 atoms, 5×5×5 k-mesh): from 8 s (bands at 3 k-points) to 18 s (bands at 70 k-points) on 4 vCPUs (AMD EPYC), summing to 34 s.", "Together these used 7.1 vCPU-minutes."]}}